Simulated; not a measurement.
{"formula": "Ca2Cu2Al", "space_group": "Immm", "property": "orbital make-up of the electronic states", "method": {"name": "r²SCAN, with Löwdin's projections of the states", "program": "our DFT code", "known_error": "In our tests on 61 crystals, our DFT code and VASP agreed within 0.05 eV on a centre and 1 point on a share nine times in ten, but another choice of orbitals often changes a share by 10 to 60% of itself, and typically moves a centre by 0.1 eV, or by 0.3 for an early metal's d and 0.7 for a metal's p."}, "notes": ["Our DFT code projects the states on free atoms' orbitals, made orthogonal by Löwdin's method, and our own script averages over energy, so counts and shares are approximate.", "A shell's centre is the mean energy of the middle 80% of its filled states, over all its element's atoms, and its marks are the means around their 10% and 90% points. Its count includes its share of the bonds, so a formally empty shell has one too.", "Energies are from the Fermi level, and states are counted down to −12 eV, or −17 for Al 3p. A shell may have gaps between its marks, so its centre is a mean and needn't be a level. Weight in a distant band can pull a mark far out, and the centre too.", "Densities of states are of both spins, and are converged to about 5%, except beside narrow peaks and in dips. Those at the Fermi level are averaged over about 0.1 eV, so beside a steep edge they take in its tail.", "The rest of the states lies in shells that aren't named, such as most elements' outer s, or in no orbital, as between the atoms. Most metals' empty p shells aren't projected on, so their neighbours' counts and shares take in part of that weight.", "The empty d shell of Ca is projected on for the shares, and not for the counts.", "The d shell of Ca is wide enough to take in part of the neighbours' states, so its weight at the Fermi level can be too high."], "values": {"filled_shells": {"Cu 3d": {"electrons_per_atom": 9.8, "centre_eV": -3.11, "lower_mark_eV": -3.6, "upper_mark_eV": -2.5}, "Al 3p": {"electrons_per_atom": 3.3, "centre_eV": -1.94, "lower_mark_eV": -4.5, "upper_mark_eV": -0.3}}, "states_at_the_fermi_level_per_eV_per_atom": 0.41, "mean_states_per_eV_per_atom_in_ranges_from_the_fermi_level": {"−1.5 to 0 eV": 0.48, "−0.3 to 0 eV": 0.53, "0 to 0.3 eV": 0.41, "0 to 1.5 eV": 0.55}, "shares_at_the_fermi_level_percent": {"Al 3p": 35, "Ca 3d": 34, "Cu 3d": 8, "the rest": 23}, "states_at_the_fermi_level_per_eV_per_atom_of_its_element": {"Ca 3d": 0.35, "Cu 3d": 0.082, "Al 3p": 0.71}}, "structure": {"cell": {"a": 4.243, "b": 5.474, "c": 9.063}, "sites": [["Ca", "4i", 0, 0, 0.304], ["Cu", "4g", 0, 0.2545, 0], ["Al", "2b", 0, 0.5, 0.5]], "relaxed_in": "r²SCAN", "starting_structure": "a calculated one from the Open Quantum Materials Database"}, "ground_state": {"method": "r²SCAN", "program": "our DFT code", "energy_above_hull_meV_per_atom": 0, "magnetic_order": "none"}, "notes_on_the_results": {"notes": ["Within 1.5 eV of the Fermi level the density of states, per eV and atom and averaged over about 0.1 eV, is highest (0.77) at +1.35 eV. Within 1.5 eV of the Fermi level it is lowest (0.36) at the lower end of that range."]}, "run_times": {"this_property": ["Our DFT code, r²SCAN single point with density of states, 2 runs (5 atoms, 9×9×9 k-mesh, 17×17×17 k-mesh for the density of states): 15 to 17 s each on 16 vCPUs (AMD EPYC).", "Of these, the runs added for the analysis of the shells (methods run: r²SCAN) used 4.0 vCPU-minutes.", "Of these, the runs added for the analysis of the Fermi level (methods run: r²SCAN) used 4.5 vCPU-minutes.", "A calculation may also rest on runs that weren't added for it."]}}